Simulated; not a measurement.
{"material": "amorphous Hf₅₈Al₄₂ oxynitride with 7% N", "nominal_atomic_percent": {"Al": 15.39, "Hf": 21.25, "N": 4.44, "O": 58.93}, "how_its_cells_were_made": "The learned potential PET-MAD-S 1.6 cooled 6 melts of about 101 atoms (starting temperature 3700 to 4400 K) at 81 to 97 K/ps, with its pressure corrected to DFT's, to 45% of their starting temperature, and then to 300 K in a few ps. VASP, in r²SCAN+rVV10 without spin, then relaxed each glass's atoms and volume at 0 K. Springs kept the hot anions from pairing. So fast a quench leaves more disorder than a real glass has, and the composition may really crystallise or unmix.", "cell": "Number 5 of 6. One cell's values scatter about the glass's.", "atoms_in_the_cell": {"Al": 16, "Hf": 21, "N": 4, "O": 60}, "structure": {"method": "A learned potential's quench, last relaxed in r²SCAN+rVV10 by our DFT code.", "cubic_cell_side_angstrom": 10.412, "positions_angstrom": {"Al": [[9.03, 8.57, 1.95], [9.89, 6.47, 10.34], [9.62, 7.85, 4.97], [4.76, 4.94, 6.51], [6.43, 1.52, 5.25], [4.56, 6.16, 4.22], [8.63, 8.98, 7.77], [5.16, 3.57, 8.67], [6.82, 0.6, 2.53], [10.26, 6.45, 7.45], [8.24, 2.81, 2.92], [1.03, 5.82, 4.58], [2.65, 5.78, 8.86], [9.65, 0.53, 0.84], [1.01, 9.54, 3.29], [6.73, 3.83, 0.58]], "Hf": [[9.86, 3.47, 10.07], [4.42, 3.33, 3.27], [7.28, 5.71, 8.42], [6.61, 8.64, 4.96], [7.82, 1.73, 8.06], [4.24, 0.54, 7.58], [1.79, 3.53, 7.2], [4.29, 9.12, 2.36], [7.9, 6.07, 3.03], [6.5, 9.18, 10.19], [1.89, 6.15, 1.71], [0.57, 0.89, 8.44], [4.86, 7.96, 7.82], [2.67, 1.11, 5.02], [4.08, 1.54, 0.57], [2.49, 8.11, 5.1], [9.65, 0.89, 5.18], [4.86, 6.14, 0.95], [1.11, 2.83, 2.81], [9.01, 4.14, 5.65], [2.18, 8.97, 10.09]], "N": [[3.94, 5.39, 2.61], [6.45, 7.47, 8.95], [1.31, 7.56, 3.46], [3.58, 4.53, 7.83]], "O": [[8.68, 5.24, 9.71], [5.75, 7.98, 1.28], [3.29, 7.74, 1.22], [2.99, 9.81, 6.25], [9.26, 3.22, 7.92], [7.62, 0.12, 5.0], [5.97, 1.53, 7.04], [5.15, 6.65, 6.39], [0.95, 0.98, 3.76], [5.34, 2.96, 1.36], [4.3, 7.95, 4.12], [4.74, 9.65, 9.16], [0.81, 1.69, 6.33], [5.5, 9.35, 6.53], [0.25, 2.11, 1.15], [6.21, 4.32, 7.35], [9.22, 1.44, 9.68], [4.98, 4.46, 4.86], [2.76, 9.81, 3.67], [3.06, 10.25, 1.03], [2.95, 2.49, 1.91], [4.29, 2.08, 9.13], [5.64, 0.31, 1.16], [1.2, 2.74, 8.96], [9.54, 6.07, 4.45], [9.71, 2.75, 4.02], [0.43, 5.0, 0.59], [6.39, 6.72, 4.11], [3.01, 7.53, 8.63], [2.39, 0.07, 8.64], [10.39, 9.65, 1.95], [1.11, 4.83, 3.09], [8.48, 1.08, 2.28], [0.4, 9.99, 9.97], [8.34, 3.47, 1.25], [7.48, 10.06, 8.6], [8.98, 6.93, 1.39], [7.84, 4.3, 3.94], [6.6, 2.15, 3.48], [8.72, 5.67, 6.95], [9.49, 0.09, 7.22], [9.49, 7.59, 8.64], [5.71, 4.9, 9.82], [1.01, 5.43, 8.29], [2.61, 3.01, 4.3], [6.02, 9.69, 3.34], [6.8, 2.77, 9.44], [2.83, 6.11, 5.19], [0.02, 9.45, 4.82], [3.1, 5.45, 0.09], [0.61, 4.48, 5.81], [3.19, 2.07, 6.79], [8.06, 2.31, 5.94], [0.98, 7.41, 0.23], [4.65, 1.43, 4.64], [6.61, 5.32, 1.66], [8.41, 8.19, 3.57], [0.61, 7.29, 6.11], [8.28, 8.21, 6.2], [8.2, 9.56, 0.77]]}}, "density": {"method": "The volume that VASP's r²SCAN+rVV10 gave after the learned potential's quench.", "known_error": "It was 4% from the measured density (root mean square) in 45 oxide glasses and dense films.", "g_per_cm3": 7.64}, "thermal_conductivity": {"method": "Calculated by the harmonic theory of Allen and Feldman, in r²SCAN+rVV10 without spin, by our plane-wave PAW DFT code. That relaxed the cell's atoms again at its volume, to 0.003 eV/Å, and found its force constants by perturbation theory, at 500 eV and Γ. They were interpolated to 4×4×4 wavevectors, with the long-ranged forces of the Born charges. A mode's diffusivity sums its couplings to the others by the heat flux, and we gave that sum's delta function a Gaussian's standard deviation of 1.3 meV, which is four spacings of the lower half of the modes. The modes have Bose–Einstein statistics, and the structure is frozen at every temperature. Anharmonicity, the long free paths of sound waves, any electrons' heat and a film's interfaces are left out.", "known_error": "It usually reads low, and it failed its check on films. For about 55 bulk oxide glasses at room temperature, it gave a median 0.8 of the measured value, and 0.65 to 1.1 for eight in ten. About a quarter of those were measured as diffusivities, which we multiplied by our own heat capacities. For 19 oxide and nitride films the median was 0.8 too, but that range was 0.5 to 1.6, and it predicted the changes between one laboratory's films no better than assuming none. In–Zn and In–Ga–Zn oxides read 0.45 to 0.75, and no oxide of Hf or Zr could be checked. Other temperatures are nearly unchecked, and the cold values can be much lower still, as Si₃N₄'s was at 100 K.", "at_300_k_w_per_m_k": 0.923, "along_x_y_and_z_at_300_k_w_per_m_k": [0.903, 0.931, 0.937], "by_temperature_w_per_m_k": {"100 K": 0.388, "150 K": 0.571, "200 K": 0.721, "250 K": 0.837, "300 K": 0.923, "400 K": 1.04, "500 K": 1.1, "600 K": 1.14}}, "dielectric_response": {"method": "Perturbation theory in r²SCAN+rVV10 by our DFT code, on a shifted 2×2×2 mesh, with the ions' part from the harmonic modes at Γ. One soft mode can dominate that part in a cell.", "known_error": "These weren't themselves checked against measurements. In 356 oxide cells both constants were a median 2% above those of a method in VASP, whose static constant erred by about 25% against measured oxides. That one was 1.6 to 1.8 times too high for five of nine films with much La or Zr, and only 0.4 to 0.6 of the four highest measured constants, those of Nb₂O₅, SrTa₂O₆, LaLuO₃ and a bismuth borate.", "electronic_dielectric_constant": 4.11, "static_dielectric_constant": 16.8, "mean_born_charges_e": {"Al": 3.01, "Hf": 4.81, "N": -2.75, "O": -2.3}}, "run_times": ["r²SCAN+rVV10 relaxation, perturbation theory with a field and Allen–Feldman sums in our DFT code (101 atoms): 556 s on 16 vCPUs (AMD EPYC)."]}